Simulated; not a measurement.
{"material": "amorphous Zr₅₀Si₂₂Hf₂₀La₈ oxide", "family": "amorphous high-κ oxides", "design": {"base": "Zr", "second": "Hf", "second_percent": 20, "third": "Si", "third_percent": 22, "fourth": "La", "fourth_percent": 8, "nitrogen": 0}, "nominal_atomic_percent": {"Hf": 6.76, "La": 2.7, "O": 66.22, "Si": 7.43, "Zr": 16.89}, "method": "The learned potential PET-MAD-S 1.6 cooled 6 melts of about 101 atoms (starting temperature 3600 to 4200 K) at 79 to 92 K/ps, with its pressure corrected to DFT's, to 45% of their starting temperature, and then to 300 K in a few ps. r²SCAN+rVV10 then relaxed each glass's atoms and volume at 0 K. Springs kept the hot anions from pairing. So fast a quench leaves more disorder than a real glass has, and the composition may really crystallise or unmix. VASP then calculated the cells in r²SCAN+rVV10 at one k-point, without spin. A cell counts as relaxed if no force is over 0.15 eV/Å. A learned potential proposes how the ions follow a strain or a field, and directions in which it slides are pinned. That can leave one cell's modulus a fifth too high. The moduli are Voigt's averages, an upper bound. Neighbours are counted within 1.32 times the cation's usual distance to its three nearest anions, and their means are over the cations. The mean bond length averages each kind of bond's median. The formation energy is from the elements' crystals and molecules, whose runs had their own cutoff and k-meshes, with no correction. The electrons' responses are plain r²SCAN's. The spectrum is of independent electrons on a finer mesh, with the empty bands raised by HSE06's shift. Tauc's line is fitted where α is 30,000 to 200,000 per cm, and no gap is given where it ends well below the cells' lowest transitions. The index is at 633 nm, from ε∞ in a finite field, with that spectrum's dispersion.", "check_against_measurements": {"summary": "Against measurements on dense films and bulk glasses of oxides and oxynitrides, this method's mean error, and its root-mean-square error in a change, were: density 1% low and 5% (45 cases); Young's modulus 18% low and 21% (29 cases); index 1% high and 3% (34 cases); dielectric constant κ 3% low and 37% (76 cases); Tauc gap 13% low and 23% (31 cases, and 1 with no value). Over amorphous materials of all sorts, they were 1% high and 2% for 50 bond lengths, and 1% high and 13% for 53 coordination numbers. No formation energy or thermal conductivity was compared.", "properties": {"density": {"bar": "met", "least_change_taken_as_resolved": "12%"}, "Young's modulus": {"bar": "missed, with an error in a change of 21% (23% among films), against a bar of 11% and 64% for predicting no change", "least_change_taken_as_resolved": "26%"}, "refractive index": {"bar": "missed, with an error in a change of 4.1% among films, against a bar of 3.5% and 19% for predicting no change", "least_change_taken_as_resolved": "7%"}, "dielectric constant κ": {"bar": "missed, with an error in a change of 37% (45% among films), against a bar of 15% and 90% for predicting no change", "least_change_taken_as_resolved": "57%"}, "Tauc gap": {"bar": "missed, with an error in a change of 23%, against a bar of 9% and 39% for predicting no change", "least_change_taken_as_resolved": "26%"}, "mean bond length": {"bar": "missed, with an error in a change of 2.7% among films, against a bar of 2% and 22% for predicting no change", "least_change_taken_as_resolved": "4%"}, "mean coordination number": {"bar": "missed, with an error in a change of 13% (15% among films), against a bar of 10% and 69% for predicting no change", "least_change_taken_as_resolved": "17%"}}}, "known_limit": "In the comparison with measurements, five of nine films with much La or Zr had a calculated κ of 1.6 to 1.8 times the measured one, though two of LaLuO₃ had a third too little. So a rise in κ that comes from adding either may not be real.", "density_g_per_cm3": {"mean": 5.758, "standard_error": 0.044, "cells": 6}, "youngs_modulus_gpa": {"mean": 113.794, "standard_error": 4.241, "cells": 6}, "refractive_index": {"mean": 2.025, "standard_error": 0.013, "cells": 4}, "static_dielectric_constant": {"mean": 18.328, "standard_error": 1.278, "cells": 4}, "tauc_gap_ev": {"mean": 5.335, "standard_error": 0.011, "cells": 4}, "mean_coordination": {"mean": 6.034, "standard_error": 0.067, "cells": 6}, "mean_bond_length_angstrom": {"mean": 2.093, "standard_error": 0.01, "cells": 6}, "formation_energy_ev_per_atom": {"mean": -3.531, "standard_error": 0.009, "cells": 6}, "reuss_lower_bound_on_youngs_modulus_gpa": 96.895, "neighbours": {"Hf": {"O": {"number": 6.341, "median_distance_angstrom": 2.1}}, "La": {"O": {"number": 7.938, "median_distance_angstrom": 2.538}}, "O": {"Hf": {"number": 0.65, "median_distance_angstrom": 2.1}, "La": {"number": 0.318, "median_distance_angstrom": 2.538}, "Si": {"number": 0.46, "median_distance_angstrom": 1.633}, "Zr": {"number": 1.65, "median_distance_angstrom": 2.133}}, "Si": {"O": {"number": 4.089, "median_distance_angstrom": 1.633}}, "Zr": {"O": {"number": 6.471, "median_distance_angstrom": 2.133}}}, "spectrum": {"note": "Near and below the gap it includes the defect states that so fast a quench leaves.", "photon_energy_ev": [4.3, 4.8, 5.3, 5.8, 6.3, 6.8, 7.3, 7.8, 8.3], "epsilon_2": [0.0, 0.0, 0.025, 0.333, 1.25, 2.56, 3.77, 4.433, 4.74]}, "notes_on_the_results": {"remarks": ["HSE06's highest filled and lowest empty levels at Γ, which may be a defect's, lie 5.22, 5.15, 4.96, 5.33 eV apart in the cells. It puts the six levels on each side of the gap 1.16 eV further apart, on average, than r²SCAN does.", "Tauc's line is fitted to the cells' mean r²SCAN spectrum of independent electrons, raised by that much, where α is 30,000 to 200,000 cm⁻¹. α first reaches 10,000 cm⁻¹ at 5.50 eV and 100,000 cm⁻¹ at 6.15 eV.", "The cells' own indices are 1.989, 2.051, 2.032, 2.028, and those cells' mean density is 5.749 g/cm³."]}, "run_times": ["melt and quench on the learned potential PET-MAD-S 1.6 (with VASP's single points, to correct its pressure), 6 runs (98 to 103 atoms): 5,710 to 9,492 s each on 4 vCPUs (AMD EPYC).", "r²SCAN+rVV10 relaxation in VASP, 6 runs (98 to 103 atoms): 299 to 1,756 s each on 16 vCPUs (AMD EPYC, Intel Xeon).", "r²SCAN response to a field in VASP, 4 runs (98 to 101 atoms): 2,579 to 4,920 s each on 16 vCPUs (AMD EPYC).", "r²SCAN+rVV10 force constants in VASP, 4 runs (98 to 101 atoms): 717 to 1,336 s each on 16 vCPUs (AMD EPYC, Intel Xeon).", "r²SCAN+rVV10 elastic constants in VASP, 6 runs (98 to 103 atoms): 1,026 to 1,840 s each on 16 vCPUs (AMD EPYC).", "HSE06 levels in VASP, 4 runs (98 to 101 atoms): 197 to 448 s each on 16 vCPUs (AMD EPYC, Intel Xeon).", "r²SCAN optical spectrum in VASP, 4 runs (98 to 101 atoms): 512 to 1,017 s each on 16 vCPUs (AMD EPYC, Intel Xeon)."]}